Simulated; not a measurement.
{"formula": "Ca2NiCoO6", "space_group": "I4/m", "property": "magnetic ordering temperature, exchange couplings and magnons", "method": {"name": "r²SCAN linear response, with a classical Monte Carlo", "program": "The DFT code and UppASD 6.0.2"}, "notes": ["The spins are turned slightly, with all the electrons free to relax, and the energy is mapped on E = −Σ J e·e over pairs of unit vectors, so a positive J favours parallel spins.", "The response leaves out the U with which the crystal was relaxed.", "The Curie–Weiss temperature is much rougher than an ordering temperature, and can have the wrong sign where couplings compete.", "A coupling's neighbours are the number of such pairs that an atom of its first site has, on average.", "An element's sites are numbered as they come in the structure.", "The remaining notes are on the crystal's structure and ground state.", "r²SCAN+U can choose the wrong magnetic order, or give one to a crystal that really has none."], "caution": "Some of these results are doubtful; see the notes after them.", "structure": {"cell": {"a": 5.24, "c": 7.568}, "sites": [["Ca", "4d", 0, 0.5, 0.25], ["Ni", "2a", 0, 0, 0], ["Co", "2b", 0, 0, 0.5], ["O", "4e", 0, 0, 0.2584], ["O", "8h", 0.1883, 0.3072, 0]], "relaxed_in": "r²SCAN+U (U = 2.4 eV on Ni and 2.3 eV on Co)", "starting_structure": "a calculated one from the Alexandria database"}, "values": {"curie_temperature_K": 145, "mean_field_temperature_K": 226, "curie_weiss_temperature_K": 226, "model_keeps_the_order": true, "magnon_bandwidth_meV": null, "mean_spins_with_what_they_induce_μB": {"Co": 3.0}, "chief_couplings": [{"pair": "Co–Co", "distance_Å": 5.24, "neighbours": 4, "J_meV": 3.4}, {"pair": "Co–Co", "distance_Å": 5.3, "neighbours": 8, "J_meV": 5.4}, {"pair": "Co–Co", "distance_Å": 7.41, "neighbours": 4, "J_meV": -2.0}, {"pair": "Co–Co", "distance_Å": 7.57, "neighbours": 2, "J_meV": 10.6}, {"pair": "Co–Co", "distance_Å": 11.94, "neighbours": 8, "J_meV": -0.7}, {"pair": "Co–Co", "distance_Å": 15.14, "neighbours": 2, "J_meV": -3.9}]}, "ground_state": {"method": "r²SCAN+U", "program": "dft", "energy_above_hull_meV_per_atom": 114, "magnetic_order": "ferromagnetic"}, "notes_on_the_results": {"notes": ["An oxide or a halide without a gap is often a false metal, whose couplings can be far from the real crystal's.", "In this calculation it is a metal. The moments on Ni (0.70 μB) and O1 (0.19 μB) count as induced, and not as spins. Induced moments are by Hirshfeld's partitioning.", "All of one atom's couplings add up to: Co +58.4 meV. The model fades them out between 12 and 24 Å, and each sum is of the faded ones, though the chief couplings are given whole.", "Cooled in UppASD, the model ends in a spiral with a period of about 68 Å, 0.65 meV per spin below this order. That gain is only 2.2% of the cooled state's energy. In that state the Co–Co pairs at 7.57 Å that are parallel in this order have a mean cosine of +0.77, and the Co–Co pairs at 15.14 Å that are parallel in this order have a mean cosine of +0.17. That is so near to this order that it counts as the same. But the DFT code, with all the couplings that its k-mesh gives and none faded out, warned that the order is unstable. So it is doubtful that the order holds, though the model keeps it.", "Since this order isn't stable in the model, it has no magnons.", "The response is on a k-mesh of 1,000 points, with a smearing of 0.1 eV.", "A metal's distant couplings converge slowly. In our test on 142 metals of up to 16 atoms, by the force theorem, a k-mesh 1.5 times as fine, with the couplings faded out by 36 Å, changed the mean-field temperature by a median 1%. It changed those stiffnesses and magnon speeds that we would give as values by a median 3%, and one in ten by over 14%, and it reversed the order's stability against small turns in 9 of the metals.", "The remaining notes are on the crystal's structure and ground state.", "The Ni and Co ions lie on a symmetry axis and, by a rough count from the net moment, may have their d level partly filled, and no run started from a Jahn–Teller distortion that alternates from ion to ion. So r²SCAN+U could have missed a gap that needs such a distortion, or an order of the orbitals or charges.", "The crystal comes out as a metal with its U, which suits insulators: a U favours moments, and an order of charges or orbitals that would open a gap can be missed."]}, "run_times": {"this_property": ["r²SCAN single point (10 atoms, 5×5×5 k-mesh, spin-polarised, light settings): 22 s on 4 vCPUs (Intel Xeon).", "r²SCAN single point with exchange couplings (10 atoms, 10×10×10 k-mesh, spin-polarised): 12 min on 4 vCPUs (Intel Xeon).", "UppASD, classical Heisenberg Monte Carlo temperature scan with the model's ground state (1 spin and 277 couplings per cell, supercells of some thousands of spins): 7.3 min on 2 vCPUs (AMD EPYC).", "Together these used 64 vCPU-minutes."]}}